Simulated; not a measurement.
{"formula": "Tl2SrTa2O7", "space_group": "I4/mmm", "property": "refractive index and optical absorption", "method": {"name": "r²SCAN by independent particles, moved to HSE06's gap, without excitons, local fields, phonons or spin–orbit coupling", "program": "dft", "known_error": "In our tests on 54 crystals with direct gaps over 1.2 eV, it missed the refractive index measured below the gap by 3% on average, while Abbe numbers were about a quarter too high, and absorption near the edge was often only half the measured."}, "notes": ["If p, d or f levels of Tl form a band edge, spin–orbit coupling mixes them, which can brighten a weak or forbidden transition, though not one that parity forbids, and can shrink the spread between polarisations.", "The onsets share the error of HSE06's gap. In our tests on 25 oxides of early transition metals to which it gave 2 to 4 eV, HSE06 missed the measured gap, mostly an edge of absorption, by 0.4 eV on average, and was usually too wide.", "Coordinates of k are in the reciprocal axes of the conventional cell.", "The remaining notes are on the crystal's structure and ground state.", "The gap in r²SCAN is typically 20 to 30% too narrow, by our tests."], "values": {"refractive_index_at_long_wavelengths": 2.21, "electronic_permittivity": 4.9, "refractive_index_at_589_nm": 2.29, "birefringence_at_long_wavelengths": 0.014, "birefringence_at_589_nm": 0.005, "abbe_number": 22, "onset_of_direct_absorption_at_1_per_μm_eV": 4.16, "onset_above_band_gap_eV": 1.13, "onset_of_direct_absorption_at_10_per_μm_eV": 4.21, "direct_absorption_at_589_nm_per_μm": 0, "efficiency_of_an_ideal_solar_cell_0.5_μm_thick_by_direct_absorption_percent": 0.0}, "structure": {"cell": {"a": 3.965, "c": 23.169}, "sites": [["Tl", "4e", 0, 0, 0.1954], ["Sr", "2a", 0, 0, 0], ["Ta", "4e", 0, 0, 0.4092], ["O", "2b", 0, 0, 0.5], ["O", "4e", 0, 0, 0.3287], ["O", "8g", 0, 0.5, 0.082]], "relaxed_in": "r²SCAN", "starting_structure": "a calculated one, made by putting other elements into a structure from the Materials Project or the Crystallography Open Database and relaxing it with the learned potential PET-OMat"}, "ground_state": {"method": "r²SCAN", "program": "dft", "energy_above_hull_meV_per_atom": 0, "magnetic_order": "none"}, "notes_on_the_results": {"notes": ["Every transition is moved up by 0.95 eV, which makes the least direct gap 3.69 eV, as in HSE06. The band gap in HSE06 is 3.03 eV, and without phonons nothing is absorbed between the two.", "The transition across r²SCAN's least direct gap, at the zone-boundary point k = (0, 0, 1), is forbidden or nearly so: its Kane energy 2|p|²/m is under 0.01 eV. The first transition at that point whose mean Kane energy is 1 eV or more lies 1.16 eV higher.", "Direct absorption that is under 1 per μm, but can still matter in a thick piece, begins at the least direct gap of 3.69 eV.", "Some polarisation reaches 1 per μm at 4.16 eV, and at 4.24 eV all of them do, a spread of 0.09 eV. By axis, it is first reached at 4.16 eV across c and 4.24 eV along c.", "Up to 11 eV, the mean ε₂, smoothed by 0.1 eV, has a peak of 7.7 at 7.0 eV.", "Sunlight (AM1.5G) offers 1.7 mA/cm² above the band gap of 3.03 eV, of which a film 500 nm thick on a mirror, with no reflection at its front, absorbs 0.0 by direct transitions. With only the radiative loss of a perfect absorber with that gap, a film's efficiency would be 0.0%. With so indirect a gap a real film also absorbs with a phonon's help, as silicon does, and could be far more efficient."]}, "run_times": {"this_property": ["HSE06 single point with band energies (12 atoms, 49 k-points, bands at 6 k-points): 11 s on 16 vCPUs (AMD EPYC).", "r²SCAN single point with independent-particle optics (12 atoms, 100 k-points, 50-point k-mesh for the optics, 106 bands, k·p interpolation between the k-points): 39 s on 4 vCPUs (Intel Xeon).", "r²SCAN single point with independent-particle optics (12 atoms, 100 k-points, 1 k-point for the optics, 35 empty bands): 13 s on 4 vCPUs (Intel Xeon).", "Together these used 6.4 vCPU-minutes."]}}